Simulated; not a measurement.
{"formula": "GdCrTeO6", "space_group": "P-31c", "property": "altermagnetism and spin splitting", "method": {"name": "r²SCAN+U (U = 1 eV on Cr)", "program": "dft", "known_error": "Its classing of a given order agreed with a second analysis for all 137 antiferromagnets in our tests, so it is as sure as the calculated order and structure."}, "notes": ["These values belong to the calculated collinear order, which may well not be the real one, and another order would have others.", "The values leave out spin–orbit coupling.", "The remaining notes are on the crystal's structure and ground state.", "In our tests on oxides, the gap in r²SCAN with a U missed measured ones by 0.5 eV on average, and was about as often too wide as too narrow.", "r²SCAN+U can choose the wrong magnetic order, or give one to a crystal that really has none."], "caution": "The crystal's structure or ground state is in some doubt; see the notes after the results.", "structure": {"cell": {"a": 5.137, "c": 9.899}, "sites": [["Gd", "2b", 0, 0, 0], ["Cr", "2c", "1/3", "2/3", 0.25], ["Te", "2d", "2/3", "1/3", 0.25], ["O", "12i", 0.0089, 0.3684, 0.6418]], "relaxed_in": "r²SCAN+U (U = 1 eV on Cr)", "starting_structure": "a calculated one from the Materials Project"}, "values": {"is_altermagnet": false, "largest_spin_moment_within_a_sphere_μB": 6.88, "best_other_order_less_best_altermagnet_meV_per_magnetic_atom": -2.8}, "ground_state": {"method": "r²SCAN+U", "program": "dft", "energy_above_hull_meV_per_atom": 0, "magnetic_order": "antiferromagnetic"}, "notes_on_the_results": {"notes": ["In the calculated order, Cr spins are opposed in 2/3 of the Cr–Cr pairs at 5.14 Å and in 2/3 at 5.77 Å. In the calculated order, Gd spins are parallel out to 4.95 Å, and opposed in 2/3 of the Gd–Gd pairs at 5.14 Å and in 2/3 at 7.13 Å. The real crystal's pattern can be another.", "It isn't an altermagnet, since a translation takes one spin's atoms to the other's, which makes the two spins' bands the same at every k-point. Of the orders that were searched, the best altermagnet lies 2.8 meV per Gd or Cr atom higher. That compares the best order of each sort on the structure and k-points of the search's rougher runs, and so leaves out what each gains by relaxing.", "The remaining notes are on the crystal's structure and ground state.", "Learned potentials relaxed some other structures of this formula and put them higher, and DFT didn't calculate them, so one may still be lower."]}}